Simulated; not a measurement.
{"formula": "Mg4RhGe", "space_group": "C2/c", "property": "electric field gradients and quadrupole couplings", "method": {"name": "r²SCAN", "program": "dft", "known_error": "In our tests on 74 crystals, 83 quadrupole couplings of various elements lay typically 10% from the measured ones, and within 25% four times in five, though small ones can be far off."}, "notes": ["The gradients are for atoms at rest. Vzz is the tensor's principal value of largest size. A coupling is the size of eQVzz/h, for the isotope's tabulated quadrupole moment Q (Stone, IAEA, INDC(NDS)-0833, 2021). A site's number counts its element's sites in the structure's order."], "caution": "Some of these results are doubtful; see the notes after them.", "structure": {"cell": {"a": 8.403, "b": 12.079, "c": 5.708, "beta": 121.58}, "sites": [["Mg", "8f", 0.1149, 0.1726, 0.076], ["Mg", "8f", 0.2063, 0.4444, 0.2727], ["Rh", "4e", 0, 0.0089, 0.25], ["Ge", "4e", 0, 0.638, 0.25]], "relaxed_in": "r²SCAN", "starting_structure": "a guess, made by putting other elements into a known structure and scaling its cell"}, "values": {"sites": {"Mg1": {"Vzz_1e21_V_per_m2": -1.87, "asymmetry": 0.26, "Vzz_axis": "at 13° to its shortest bond (to Rh)", "isotope": "25Mg", "quadrupole_coupling_size_MHz": 9.0, "highest_NQR_line_MHz": 2.66}, "Mg2": {"Vzz_1e21_V_per_m2": -1.67, "asymmetry": 0.87, "Vzz_axis": "towards a neighbouring Rh", "isotope": "25Mg", "quadrupole_coupling_size_MHz": 8.04, "highest_NQR_line_MHz": 2.17}, "Rh": {"Vzz_1e21_V_per_m2": -16.0, "asymmetry": 0.2}, "Ge": {"Vzz_1e21_V_per_m2": 5.37, "asymmetry": 0.36, "isotope": "73Ge", "quadrupole_coupling_size_MHz": 25.4, "highest_NQR_line_MHz": 4.2}}}, "ground_state": {"method": "r²SCAN", "program": "dft", "energy_above_hull_meV_per_atom": 134, "magnetic_order": "none"}, "notes_on_the_results": {"notes": ["At Rh and Ge, a coarser mesh of k-points may change the gradient by up to a quarter, or by 0.04 × 10²¹ V/m² where it is small.", "Where the asymmetry is near 1, Vzz's sign and axis say little."]}, "run_times": {"this_property": ["r²SCAN single point with electric field gradients, 2 runs (12 atoms): 12 s (360 k-points) and 22 s (756 k-points) on 16 vCPUs (AMD EPYC)."]}}